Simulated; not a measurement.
{"formula": "Hf3NbC4", "space_group": "R-3m", "property": "electric field gradients and quadrupole couplings", "method": {"name": "r²SCAN", "program": "dft", "known_error": "In our tests on 74 crystals, 83 quadrupole couplings of various elements lay typically 10% from the measured ones, and within 25% four times in five, though small ones can be far off."}, "notes": ["The gradients are for atoms at rest. Vzz is the tensor's principal value of largest size. A coupling is the size of eQVzz/h, for the isotope's tabulated quadrupole moment Q (Stone, IAEA, INDC(NDS)-0833, 2021). A site's number counts its element's sites in the structure's order.", "Spin–orbit coupling is left out, which can move the gradients at and beside Hf. In our tests it moved some heavy elements' by next to nothing, and Bi's in Bi₂Se₃ by over half."], "structure": {"cell": {"a": 3.251, "c": 31.869}, "sites": [["Hf", "3a", 0, 0, 0], ["Hf", "6c", 0, 0, 0.2491], ["Nb", "3b", 0, 0, 0.5], ["C", "6c", 0, 0, 0.1267], ["C", "6c", 0, 0, 0.3756]], "relaxed_in": "r²SCAN", "starting_structure": "a calculated one, made by putting other elements into a structure from the Materials Project or the Crystallography Open Database and relaxing it with the learned potential PET-OMat"}, "values": {"sites": {"Hf1": {"Vzz_1e21_V_per_m2": 0.36, "asymmetry": 0.0, "isotope": "177Hf", "quadrupole_coupling_size_MHz": 29.5, "highest_NQR_line_MHz": 6.33}, "Hf2": {"Vzz_1e21_V_per_m2": 1.99, "asymmetry": 0.0, "isotope": "177Hf", "quadrupole_coupling_size_MHz": 162, "highest_NQR_line_MHz": 34.7}, "Nb": {"Vzz_1e21_V_per_m2": -2.96, "asymmetry": 0.0, "Vzz_axis": "along c", "isotope": "93Nb", "quadrupole_coupling_size_MHz": 22.9, "highest_NQR_line_MHz": 3.81}, "C1": {"Vzz_1e21_V_per_m2": -0.24, "asymmetry": 0.0}, "C2": {"Vzz_1e21_V_per_m2": 0.09, "asymmetry": 0.0}}}, "ground_state": {"method": "r²SCAN", "program": "dft", "energy_above_hull_meV_per_atom": 5, "magnetic_order": "none"}, "notes_on_the_results": {"notes": ["By Löwdin's projections, Nb's d orbitals hold 3.84 electrons, and dxy + dx²−y² − (dxz + dyz)/2 − dz² is −0.06, with z along the axis of Vzz. These counts move charge from anions to cations, so they compare only between sites with like neighbours, and to about 0.03 electron. A positive imbalance makes Vzz more positive, but uneven p orbitals, which aren't counted, often outweigh it.", "At Hf1, Hf2, C1 and C2, a coarser mesh of k-points may change the gradient by up to a quarter, or by 0.04 × 10²¹ V/m² where it is small."]}, "run_times": {"this_property": ["r²SCAN single point with electric field gradients (8 atoms, 5,292 k-points): 16 s on 16 vCPUs (AMD EPYC).", "r²SCAN single point with electric field gradients (8 atoms, 2,000 k-points): 25 s on 4 vCPUs (AMD EPYC).", "r²SCAN single point (8 atoms, 1,024 k-points): 17 s on 4 vCPUs (AMD EPYC).", "Together these used 7.1 vCPU-minutes."]}}